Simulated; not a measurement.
{"fragment": "Ni(CH3CH(CH2)CH3)Cl", "formula": "NiC4H9Cl", "abbreviations": {"CH3CH(CH2)CH3": "isobutyl, C4H9"}, "face": "Ni₂Al₃(10-11)", "about": "Part of a network of reactions for the thermal atomic layer deposition of Ni2Al3 on itself. The slab was cut from the crystal at rev-vdW-DF2's lattice (a = 4.023, c = 4.895 Å), and is 8.5 Å thick, with its lowest 56% of atoms held and Al outermost. In rev-vdW-DF2 it had the lowest surface energy of 27 endings of 9 low-index faces that aren't polar, each in its smallest cell, at chemical potentials midway between those of the film's equilibria with its two neighbouring solids. In rev-vdW-DF2's tests of this slab with Cl, CO and an adatom, a finer k-mesh than the energies' moved an energy of adsorption by up to 0.01 eV (0.9%), a wider cell (where the site was the same) by 0.01 eV (0.9%), and more held layers by 0.04 eV (2.9%), where the percentages are of those energies' mean size.", "method": "Plane-wave PAW DFT. rev-vdW-DF2 made the structures and vibrations, from starts that learned potentials proposed, and r²SCAN+rVV10, optB88-vdW and RPBE are single points on those structures. optB88-vdW is close kin to rev-vdW-DF2, so their agreement shows little, and RPBE has no dispersion, so it binds large fragments too weakly. A star marks what is adsorbed. Each fragment is alone in its cell on a clean face, where a film that grows is crowded and rough. Energies are electronic, with no zero-point energy unless they say so. The slab is Al60Ni30, with its lowest 50 atoms held, in a cell of 1.21 nm² by 27.5 Å, with a dipole correction. Its k-mesh is 2×2 shifted for structures and 3×3 for energies, which are extrapolated from a Gaussian smearing of 0.2 eV. Each energy had a search for lower electronic states. rev-vdW-DF2's also tested for a magnet, and the other methods have spin only where it found one. Free molecules and solids were relaxed in rev-vdW-DF2 too, in cells and meshes of their own, and each method has one cutoff for them and the slab. Atoms count as bonded within 1.22 times the sum of their covalent radii plus 0.1 Å, and hollows of different stacking aren't told apart. Wavenumbers are with the slab held still, so by the reduced mass the stretch of a bond to one of its atoms is too low, by up to about half where that atom is much the lighter.", "search": "The learned potential PET-MAD relaxed 112 starts, which were made by docking it at random sites. It then tried 96 changes to the lowest. Another learned potential relaxed 144 more starts. DFT relaxed 5 of the proposed structures.", "known_errors": ["Against 9 binding energies of H, O and small molecules on Ru, Rh and Ir, derived from measurements, the mean absolute error was 0.33 eV (29% of the mean size) in rev-vdW-DF2, 0.49 (43%) in r²SCAN+rVV10, 0.33 (29%) in optB88-vdW and 0.29 (25%) in RPBE. In rev-vdW-DF2, all of them were too strong. RPBE's error is mostly that of NH₃ and two alkanes, which it binds too weakly or not at all. In rev-vdW-DF2, 7 differences between them of over 0.2 eV (0.61 on average) were 25% off, and 100% had the right sign. So rev-vdW-DF2 missed our pass mark (0.2 eV and 25%, with differences under 50% off and 85% right in sign). Trends between faces are barely tested. No measured case had a halogen, a precursor or a large ligand, or was on Mo or a compound.", "In all 26 whole reactions that were checked against tabulated enthalpies (of metal halides, carbonyls and RuO₄), all four methods put the way from the gaseous precursor to the film too far uphill, by a mean 1.6 to 1.9 eV a molecule (47% to 57% of the mean size). Their spread doesn't show this error, and how it's shared among the steps is unknown.", "A random 75 early fragments were searched again, about three times as hard and from another seed. In rev-vdW-DF2 that found a state over 0.1 eV lower (3% of a mean formation energy) in 6 of them, by at most 0.8 eV. The larger ones among them had had about 50 to 65 starts on PET-MAD, where later ones have 112."], "first_starts_that_became_something_else_on_PET-MAD": {"NiCl* + CH3CH(CH2)CH3*": 2}, "formation_energy_eV": {"reaction": "Ni(solid) + 4 CH4(g) + HCl(g) → Ni(CH3CH(CH2)CH3)Cl* + 4 H2(g)", "rev-vdW-DF2": -0.38, "r²SCAN+rVV10": -0.2, "optB88-vdW": -0.56, "RPBE": 1.02, "range": "1.58 eV, 293% of their mean size (0.36 eV without RPBE)", "signs": "differ, but only by RPBE's"}, "in_rev-vdW-DF2": {"bonded": "Ni to 4 Al; C to 1 Al; Cl to 1 Al", "bonds_to_the_slab_Å": {"Ni1–Al(s)": [2.32, 2.37, 2.37, 2.38], "C2–Al(s)": [2.09], "Cl15–Al(s)": [2.33]}, "own_bonds_Å": {"Ni1–C2": 2.29, "C2–C5": 1.54, "C5–C7": 1.53, "C5–C11": 1.53, "Ni1–Cl15": 2.35}, "bader_charge_e": -2.82, "bader_charges_e": {"Ni1": -1.38, "C2": -0.6, "C5": 0.08, "C7": 0.03, "C11": 0.02, "Cl15": -0.75}, "work_function_eV": {"clean": 3.87, "with_it": 3.99}, "largest_move_of_a_slab_atom_Å": 0.39, "poses_and_their_eV_above_it_on_the_structures_mesh": [["Ni to 4 Al; C to 1 Al; Cl to 1 Al", 0.0], ["Ni to 4 Al; C to 1 Al; Cl to 1 Al", 0.02], ["Ni to 4 Al; C to 1 Al; Cl to 1 Al", 0.11]], "structure_Å": "Ni1 0.00 0.00 1.44; C2 -1.12 -1.79 2.35; H3 -0.79 -0.93 3.00; H4 -2.21 -1.79 2.49; C5 -0.46 -3.07 2.89; H6 -0.26 -3.78 2.04; C7 -1.39 -3.83 3.84; H8 -0.93 -4.78 4.18; H9 -2.35 -4.08 3.34; H10 -1.63 -3.22 4.72; C11 0.89 -2.79 3.53; H12 0.77 -2.17 4.44; H13 1.40 -3.72 3.82; H14 1.55 -2.23 2.85; Cl15 1.12 1.73 2.56; Al(s) -1.54 0.95 -0.09; Al(s) 1.55 -0.90 -0.10; Al(s) 1.05 1.76 0.23; Al(s) -1.04 -1.70 0.26"}, "run_times": ["a search for a fragment's poses with the learned potential PET-MAD (105 atoms): 1,490 s on 16 vCPUs (Intel Xeon).", "relaxations with a learned potential, and not DFT (105 atoms): 33 s on one shared H100.", "rev-vdW-DF2 relaxation of a slab, 6 runs (90 to 105 atoms): 31 to 462 s each on 16 vCPUs (AMD EPYC, Intel Xeon).", "rev-vdW-DF2 single point on a slab, with a search for lower electronic states, 3 runs (90 to 105 atoms): 22 to 587 s each on 16 vCPUs (AMD EPYC, Intel Xeon).", "r²SCAN+rVV10 single point on a slab, with a search for lower electronic states, 2 runs (90 to 105 atoms): 209 to 452 s each on 16 vCPUs (Intel Xeon).", "optB88-vdW single point on a slab, with a search for lower electronic states, 2 runs (90 to 105 atoms): 62 to 123 s each on 16 vCPUs (AMD EPYC, Intel Xeon).", "RPBE single point on a slab, with a search for lower electronic states, 2 runs (90 to 105 atoms): 63 to 205 s each on 16 vCPUs (Intel Xeon).", "rev-vdW-DF2 force constants of an adsorbate by finite differences in the DFT code, 3 runs (105 atoms): 525 to 933 s each on 16 vCPUs (AMD EPYC, Intel Xeon)."]}